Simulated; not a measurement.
{"formula": "C20H22Br2N2O2", "space_group": "P-1", "property": "refractive index and optical absorption", "method": {"name": "r²SCAN+rVV10 by independent particles, moved to HSE06's gap, without excitons, local fields, phonons or spin–orbit coupling", "program": "dft", "known_error": "In our tests on three crystals of molecules or rare-gas atoms the refractive index was 6 to 9% too high, partly because their relaxed cells are denser than the measured ones."}, "notes": ["Local fields, which are strong in a molecule or a molecular ion, would lower the index most along its bonds, and can halve the birefringence, though they hardly changed a carbonate's.", "The onsets rest on HSE06's gap, which is too narrow in such crystals, and leave out excitons, which lower a real edge and so take back much of that error, or reverse it. In our two tests, that gap lay 0.3 and 0.4 eV above the measured edge of absorption.", "Coordinates of k are in the reciprocal axes of the conventional cell.", "The remaining notes are on the crystal's structure and ground state.", "In a crystal of molecules, the gap in r²SCAN+rVV10 was typically 35 to 45% narrower than by G₀W₀ in our tests."], "caution": "Some of these results are doubtful; see the notes after them.", "values": {"refractive_index_at_long_wavelengths": 1.85, "electronic_permittivity": 3.43, "refractive_index_at_589_nm": 1.93, "refractive_index_at_589_nm_by_polarisation": {"at 23° from a": 1.61, "at 48° from b": 1.96, "at 42° from c": 2.18}, "birefringence_at_long_wavelengths": 0.482, "birefringence_at_589_nm": 0.57, "abbe_number": 14, "onset_of_direct_absorption_at_1_per_μm_eV": 3.33, "onset_above_band_gap_eV": 0.1, "onset_of_direct_absorption_at_10_per_μm_eV": 3.73, "direct_absorption_at_589_nm_per_μm": 0, "efficiency_of_an_ideal_solar_cell_0.5_μm_thick_by_direct_absorption_percent": 2.0}, "structure": {"cell": {"a": 7.362, "b": 8.013, "c": 9.119, "alpha": 109.45, "beta": 106.61, "gamma": 99.13}, "sites": [["C", "2i", 0.0676, 0.0251, 0.4562], ["C", "2i", 0.0949, 0.1778, 0.8401], ["C", "2i", 0.1089, 0.869, 0.7477], ["C", "2i", 0.1958, 0.2102, 1.0018], ["C", "2i", 0.2156, 0.8937, 0.9109], ["C", "2i", 0.2587, 0.0686, 0.0433], ["C", "2i", 0.2785, 0.7482, 0.9447], ["C", "2i", 0.3616, 0.0925, 0.2083], ["C", "2i", 0.3796, 0.7761, 0.1065], ["C", "2i", 0.4196, 0.9481, 0.238], ["H", "2i", 0.0394, 0.2786, 0.7993], ["H", "2i", 0.0688, 0.7384, 0.6423], ["H", "2i", 0.1553, 0.1694, 0.5218], ["H", "2i", 0.165, 0.9356, 0.4476], ["H", "2i", 0.2243, 0.3445, 0.0993], ["H", "2i", 0.2487, 0.6178, 0.8423], ["H", "2i", 0.3185, 0.4808, 0.589], ["H", "2i", 0.3965, 0.2253, 0.3098], ["H", "2i", 0.4314, 0.6671, 0.1344], ["H", "2i", 0.4996, 0.9669, 0.365], ["H", "2i", 0.5003, 0.4147, 0.6448], ["O", "2i", 0.3776, 0.4244, 0.6637], ["N", "2i", 0.051, 0.0065, 0.7157], ["Br", "2i", 0.2005, 0.5918, 0.387]], "relaxed_in": "r²SCAN+rVV10", "starting_structure": "a measured one from the Crystallography Open Database"}, "ground_state": {"method": "r²SCAN+rVV10", "program": "dft", "energy_above_hull_meV_per_atom": 168, "magnetic_order": "none"}, "notes_on_the_results": {"notes": ["Every transition is moved up by 0.80 eV, which makes the least direct gap 3.32 eV, as in HSE06. The band gap in HSE06 is 3.23 eV, and without phonons nothing is absorbed between the two.", "The transition across r²SCAN+rVV10's least direct gap, at a point near k = (0.44, −0.39, 0.07), is weak: its Kane energy 2|p|²/m is 0.04 eV, as a mean over polarisations. The first transition at that point whose mean Kane energy is 1 eV or more lies 1.61 eV higher.", "Some polarisation reaches 1 per μm at 3.32 eV, and at 3.44 eV all of them do, a spread of 0.12 eV. The first polarisation lies at 32° from c and the last nearly perpendicular to the bc plane, 67° apart.", "Up to 10 eV, the mean ε₂, smoothed by 0.1 eV, has peaks of 2.1 at 3.9 eV, 8.2 at 5.1 eV, 2.1 at 6.0 eV and 3.3 at 8.2 eV.", "Spin–orbit coupling, which is left out, narrows the band gap by 0.09 eV, and may move the onsets by as much."]}, "run_times": {"this_property": ["HSE06 single point with band energies (48 atoms, 3×3×3 k-mesh, bands at 8 k-points): 42 s on 32 vCPUs (AMD EPYC).", "r²SCAN+rVV10 single point with independent-particle optics (48 atoms, 45 k-points, 184 bands, k·p interpolation between the k-points): 31 s on 16 vCPUs (AMD EPYC).", "r²SCAN+rVV10 single point with independent-particle optics (48 atoms, 45 k-points, 1 k-point for the optics, 67 empty bands): 32 s on 16 vCPUs (Intel Xeon).", "Together these used 39 vCPU-minutes."]}}